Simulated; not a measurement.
{"film": "amorphous In–Ga–Zn oxide (In:Ga:Zn = 3:1:2)", "defect": "one added H", "series": "Added H atoms in amorphous In–Ga–Zn oxide (In:Ga:Zn = 3:1:2), from site to site", "method": "Plane-wave PAW DFT in our DFT code, at the one k-point (¼, ¼, ¼) and at the film's own fixed lattice. r²SCAN found the structures, with the middle of a smooth cutoff at 330 eV in the searches and then at 540 eV. HSE06, DD-PBE0 and HISS are single points at those structures, at 510 eV. DD-PBE0 has 1/ε∞ = 0.26 of exact exchange, by the film's calculated ε∞, and HISS is a double range-separated hybrid. An even number of electrons was relaxed without spin, and then tested for a lower magnetic state in r²SCAN, but in the hybrids only at saddles with a narrow gap. \"HSE06, relaxed\" is no single point, but has each structure converged again in HSE06. At each charge DFT relaxed starting structures about the site, and for a full shell that stayed there a learned potential proposed more. The lowest form at the site was taken, which needn't be the lowest in the cell. Where hops were searched, it then settled, step by step, into any lower minimum that it reaches with its electrons kept, either over less than 0.2 eV or, if that minimum is no hop away, by a way no higher than its lowest hop. Values are for the settled form unless they say otherwise. H was searched throughout one sphere, of radius 3.5 Å about an O, so its forms lie at different places. At +1 it's a hydroxyl. At −1 it was searched as H⁻ on metal, and separately as a hydroxyl beside two electrons that metals trap within 4.2 Å of the H, and a level takes the lower of those in each method unless it says otherwise. That second search mostly began by drawing two metals together as the O between them made way. It had no learned potential, hops or settling, so how fast its form arises is unknown, and charge 0 wasn't started from it. A hop moves an O or H by over 1.5 Å to another site, or changes what an H is bonded to. It keeps any trapped electrons at every minimum and saddle on its way, and in r²SCAN has a barrier back of at least 0.15 eV. Its barrier is r²SCAN's highest saddle over the start, with no zero-point energy or correction for images. Where it has several, those within 0.1 eV of that one were tested too, and some lower ones, as where its prefactor is large. Its rate adds the waiting time over any of them that lengthens the wait by a quarter or more in some method. An untested one may still be the slowest. A rate is along that one way, and counts no time in any minimum but the start. A hop's end may fall further. A single hop may be undone, so these aren't the activation energies of diffusion. Climbing-image nudged elastic bands (NEBs) ran towards the likeliest neighbouring minima. A saddle was sought at each hump, and any that converged was relaxed down both sides, until saddles, or NEBs with no hump, joined the two ends, or a few rounds had run. The lowest hops found are given, with each sort of end in turn. Rates are from harmonic transition-state theory with quantum modes and no thermal expansion, times Skodje and Truhlar's tunnelling factor for a parabolic barrier. A prefactor is one saddle's rate divided by exp(−barrier/kT), so it includes the zero-point energy, which the barrier leaves out. Every method's rate has r²SCAN's prefactor, in which any other mode within 15 cm⁻¹ of zero counts as 15. The modes are the whole cell's, at the lower cutoff. Structures and charges are r²SCAN's. In, Ga and Zn count as bonded to O within 2.65, 2.35 and 2.5 Å, and to H within 2.45, 2.2 and 2.25. A bond to O is broken or made if it passes that by 0.15 Å on both sides. Coordinates are in Å from the O, the vacant site, the H or the middle of two H.", "film's_making": "The film is modelled by 7 cubic, periodic and stoichiometric cells of 168 atoms, with no surface and no hydrogen of their own. A learned potential cooled each from a melt, at 10 K/ps from 1,900 to 700 K, at no pressure. 1 more of this film's cells was dropped for beginning to crystallise. r²SCAN relaxed the cells to zero pressure, though a cube keeps a shear stress of about 1 GPa, and aged them: it put a vacancy (neutral, and +2) or a proton at each O, or a hydride beside each metal atom, relaxed, undid that and relaxed again, and kept any form that was over 0.04 eV lower with no O–O or metal–metal bond. A wider search can still find lower ones. A sputtered or ALD film isn't made so, and its structure may differ.", "known_errors": "At 34 sites r²SCAN's search was repeated with twice the effort and another seed. Of their 50 lowest barriers, 37 stayed within 0.05 eV. The rest moved by a median of 24%, and three several-fold, mostly as the defect began in another form. At the full cutoff and with opposite finite differences, 12 hops' r²SCAN prefactors moved by 0.08 of a decade (root mean square; 20%), but the harmonic approximation itself wasn't tested. Converged again in cells eight times as large, in r²SCAN at the lower cutoff, 61 barriers moved by 0.10 eV (root mean square; 12% of their mean), and most where the defect rearranges the film widely. Nine more had saddles whose filled level lay over r²SCAN's conduction edge or within 0.3 eV of it, and at least four of those ionised. Even with their electrons kept at the defect, the nine fell by 25% on average (17% in HSE06 at those structures), and two by over 75%. At the same structures, 31 r²SCAN barriers differed in VASP by 0.05 eV (root mean square; 6%). Against the RPA at the same structures, 36 barriers of defects with H were on average 12% lower in r²SCAN, and 7 to 8% in HSE06 and DD-PBE0, while HISS's scattered by 12%. For 24 of bare vacancies, the root mean square difference was 5% in HSE06 and DD-PBE0, 10% in r²SCAN and 14% in HISS. ", "lab_check": "We found no measurement of single hops in a film, or of H⁻'s, so only H⁺'s long-range diffusion was tested. For H⁺ in crystalline In₂O₃, HSE06's diffusivity at 450 °C was 6 times the measured one, within our bar of 30 times, but its activation energy was 44% (0.21 eV) too high, which misses our bar of 25%. In amorphous InGaZnO₄, HSE06's diffusivity (a geometric mean of eight cells) was off from four measured ones by a factor of 12 (from the logarithms' root mean square), within the bar of 30, being about 12 times too low at 100 °C and 19 times too high at 400. Its activation energy was 54% (0.44 eV) over the slope through those four, which misses the bar of 25%, and the other methods' were 46 to 68% over. The search was widened after the first comparison, in which HSE06 had a factor of 14 and 61%. The four are from one study, by way of a later paper's figure, of films rich in H whose ratio we took to be 1:1:1, and don't lie on one line: deuterium's slope up to 200 °C is 0.89 eV, and H's from 300 °C is 1.29. In crystalline ZnO, where we set no bar as measured slopes disagree, HSE06's diffusivity at 300 °C was about 85 times two measured ones, which traps may lower. Models of films' anneals and transistors' drift that were built on like calculations have missed their tests against measurements.", "cell": {"atoms": "In36 Ga12 Zn24 O96", "side_Å": 13.04, "film's_density_g/cm³": 6.19}, "site": "cell 3, site 78, an O that was chosen at random, apart from its cell's others", "charges": [{"charge": "+1", "start": {"hydrogen_is": "a hydroxyl", "hydrogen": [{"nearest_O_Å": 0.981, "next_O_Å": 1.83, "between_those_O_Å": 2.69, "nearest_O's_metals": "Zn at 2.07 Å (4 O), In at 2.12 Å (5 O)", "Bader_charge_e": 0.6}]}, "search": "20 relaxations at neighbouring places, 42 NEBs and 43 saddles", "hops": [{"hop": "the proton moves to another O", "saddles_on_the_way": 2, "H_moves_Å": [3.78], "film's_change": {"furthest_move": "O by 0.43 Å", "bonds_made": "1 In–O"}, "saddle": {"its_unstable_mode_moves_most": "H", "hydrogen": [{"nearest_O_Å": 1.146, "next_O_Å": 1.32, "between_those_O_Å": 2.47, "nearest_O's_metals": "Zn at 2.09 Å (5 O), In at 2.16 Å (6 O), Ga at 2.21 Å (6 O), Ga at 2.31 Å (5 O)", "Bader_charge_e": 0.59}], "atoms_within_3.5_Å_of_the_moving_H_xyz": "H 0.00 0.00 0.00; O 0.12 0.65 0.94; O -0.22 -0.71 -1.09; Zn 1.18 0.51 -1.77; In -1.58 1.73 0.16; In -0.75 -2.30 0.12; O 1.02 -1.79 1.41; Ga 2.19 -0.36 1.20; O 0.22 2.31 -1.21; Zn -0.44 -0.49 2.60; O 2.69 0.34 -0.51; O -1.89 -1.33 1.57; O -3.05 0.27 -0.81; Ga 0.83 2.32 2.20", "imaginary_wavenumber_cm⁻¹": 572}, "end": {"hydrogen_is": "a hydroxyl", "hydrogen": [{"nearest_O_Å": 0.994, "next_O_Å": 1.58, "between_those_O_Å": 2.5, "nearest_O's_metals": "Ga at 2.05 Å (6 O), In at 2.20 Å (6 O), Zn at 2.42 Å (5 O)", "Bader_charge_e": 0.6}]}, "end_over_the_start_eV": {"r²SCAN": 0.64, "HSE06": 0.65, "DD-PBE0": 0.65, "HISS": 0.67, "HSE06, relaxed": 0.65}, "barrier_eV": {"r²SCAN": 0.79, "HSE06": 0.81, "DD-PBE0": 0.81, "HISS": 0.82, "HSE06, relaxed": 0.8}, "barrier's_range_across_methods": {"eV": 0.03, "percent_of_their_mean": 4}, "zero-point_change_eV": -0.11, "rates": {"100 °C": {"prefactor_THz": 270.0, "log10_of_the_rate_per_second": {"r²SCAN": 3.8, "HSE06": 3.6, "DD-PBE0": 3.5, "HISS": 3.3, "HSE06, relaxed": 3.6}, "range_in_decades": 0.4, "H's_rate_over_D's": 3.1}, "250 °C": {"prefactor_THz": 110.0, "log10_of_the_rate_per_second": {"r²SCAN": 6.4, "HSE06": 6.3, "DD-PBE0": 6.2, "HISS": 6.1, "HSE06, relaxed": 6.3}, "range_in_decades": 0.3, "H's_rate_over_D's": 2.3}, "400 °C": {"prefactor_THz": 64.0, "log10_of_the_rate_per_second": {"r²SCAN": 7.9, "HSE06": 7.8, "DD-PBE0": 7.7, "HISS": 7.7, "HSE06, relaxed": 7.8}, "range_in_decades": 0.2, "H's_rate_over_D's": 1.9}}}, {"hop": "the proton moves to another O", "saddles_on_the_way": 2, "H_moves_Å": [2.02], "film's_change": {"furthest_move": "O by 1.12 Å", "move_over_0.5_Å": "2 O and 1 Zn", "bonds_broken": "2 Zn–O", "bonds_made": "1 In–O"}, "saddle": {"its_unstable_mode_moves_most": "H", "hydrogen": [{"nearest_O_Å": 1.101, "next_O_Å": 1.4, "between_those_O_Å": 2.44, "nearest_O's_metals": "Zn at 1.89 Å (3 O), Ga at 1.95 Å (5 O), In at 2.32 Å (5 O)", "Bader_charge_e": 0.6}], "atoms_within_3.5_Å_of_the_moving_H_xyz": "H 0.00 0.00 0.00; O 0.35 -0.33 0.99; O -0.99 0.37 -0.92; In -1.88 -0.84 0.58; Zn 0.24 1.96 -1.17; Ga 1.22 1.29 1.65; Zn 1.77 -1.58 1.00; O 1.86 1.91 -0.05; O -0.57 2.13 1.69; O -1.20 -2.70 1.15; O 2.82 0.03 1.70; Zn 3.39 0.60 -0.11; O -2.69 0.16 2.19", "imaginary_wavenumber_cm⁻¹": 283}, "end": {"hydrogen_is": "a hydroxyl", "hydrogen": [{"nearest_O_Å": 0.971, "next_O_Å": 2.45, "between_those_O_Å": 2.85, "nearest_O's_metals": "Zn at 2.00 Å (4 O), Ga at 2.07 Å (5 O), In at 2.27 Å (5 O)", "Bader_charge_e": 0.58}]}, "end_over_the_start_eV": {"r²SCAN": 0.98, "HSE06": 1.08, "DD-PBE0": 1.08, "HISS": 1.15, "HSE06, relaxed": 1.07}, "barrier_eV": {"r²SCAN": 1.14, "HSE06": 1.17, "DD-PBE0": 1.18, "HISS": 1.2, "HSE06, relaxed": 1.16}, "barrier's_range_across_methods": {"eV": 0.06, "percent_of_their_mean": 5}, "zero-point_change_eV": -0.07, "other_saddles_that_slow_it": [{"over_r²SCAN's_highest_eV": {"r²SCAN": -0.03, "HSE06": 0.01, "DD-PBE0": 0.01, "HISS": 0.04}, "imaginary_wavenumber_cm⁻¹": 70, "zero-point_change_eV": -0.01, "prefactor_THz": {"100 °C": 2.5, "250 °C": 2.5, "400 °C": 2.5}}], "rates": {"100 °C": {"prefactor_THz": 61.0, "log10_of_the_rate_per_second": {"r²SCAN": -2.7, "HSE06": -3.6, "DD-PBE0": -3.7, "HISS": -4.4, "HSE06, relaxed": -3.5}, "range_in_decades": 1.7, "H's_rate_over_D's": 1.1}, "250 °C": {"prefactor_THz": 32.0, "log10_of_the_rate_per_second": {"r²SCAN": 1.6, "HSE06": 1.0, "DD-PBE0": 0.9, "HISS": 0.4, "HSE06, relaxed": 1.1}, "range_in_decades": 1.2, "H's_rate_over_D's": 1.1}, "400 °C": {"prefactor_THz": 22.0, "log10_of_the_rate_per_second": {"r²SCAN": 4.0, "HSE06": 3.5, "DD-PBE0": 3.5, "HISS": 3.1, "HSE06, relaxed": 3.6}, "range_in_decades": 0.9, "H's_rate_over_D's": 1.1}}, "notes": ["Its rates, and H's over D's (in r²SCAN), count the other saddle given too, while the barrier and the prefactor beside them are those of r²SCAN's highest alone. A height over it is from single points at both saddles, as the search left them, with spin tested only at a narrow gap. Relaxed HSE06 takes HSE06's."]}, {"hop": "the proton moves to another O", "saddles_on_the_way": 1, "H_moves_Å": [2.52], "film's_change": {"furthest_move": "O by 0.53 Å", "move_over_0.5_Å": "1 O", "bonds_made": "1 In–O"}, "saddle": {"its_unstable_mode_moves_most": "H", "hydrogen": [{"nearest_O_Å": 1.214, "next_O_Å": 1.29, "between_those_O_Å": 2.39, "nearest_O's_metals": "Zn at 2.02 Å (5 O), In at 2.06 Å (5 O)", "Bader_charge_e": 0.59}], "atoms_within_3.5_Å_of_the_moving_H_xyz": "H 0.00 0.00 0.00; O -0.69 -0.29 0.95; O 0.36 0.94 -0.81; Zn 0.19 1.52 1.19; In -1.38 0.32 -1.75; O -0.40 -1.68 -1.58; O 1.96 1.27 2.04; In -1.44 -1.34 2.56; In -1.81 -2.74 -0.49; O -3.05 -0.89 -1.07; Ga 0.93 -1.79 -2.77", "imaginary_wavenumber_cm⁻¹": 1346}, "end": {"hydrogen_is": "a hydroxyl", "hydrogen": [{"nearest_O_Å": 0.979, "next_O_Å": 1.79, "between_those_O_Å": 2.63, "nearest_O's_metals": "Zn at 2.14 Å (5 O), In at 2.15 Å (6 O), In at 2.57 Å (6 O)", "Bader_charge_e": 0.59}]}, "end_over_the_start_eV": {"r²SCAN": -0.01, "HSE06": -0.02, "DD-PBE0": -0.03, "HISS": -0.06, "HSE06, relaxed": -0.02}, "barrier_eV": {"r²SCAN": 1.28, "HSE06": 1.3, "DD-PBE0": 1.32, "HISS": 1.41, "HSE06, relaxed": 1.3}, "barrier's_range_across_methods": {"eV": 0.14, "percent_of_their_mean": 10}, "zero-point_change_eV": -0.15, "rates": {"100 °C": {"prefactor_THz": 11000.0, "log10_of_the_rate_per_second": {"r²SCAN": -1.2, "HSE06": -1.6, "DD-PBE0": -1.8, "HISS": -3.0, "HSE06, relaxed": -1.5}, "range_in_decades": 1.9, "H's_rate_over_D's": 9.3}, "250 °C": {"prefactor_THz": 1500.0, "log10_of_the_rate_per_second": {"r²SCAN": 2.9, "HSE06": 2.6, "DD-PBE0": 2.5, "HISS": 1.6, "HSE06, relaxed": 2.7}, "range_in_decades": 1.3, "H's_rate_over_D's": 3.7}, "400 °C": {"prefactor_THz": 660.0, "log10_of_the_rate_per_second": {"r²SCAN": 5.3, "HSE06": 5.1, "DD-PBE0": 5.0, "HISS": 4.2, "HSE06, relaxed": 5.1}, "range_in_decades": 1.0, "H's_rate_over_D's": 2.7}}}]}, {"charge": "−1", "start": {"hydrogen_is": "H on metal", "hydrogen": [{"nearest_O_Å": 2.551, "its_metals": "Zn at 1.71 Å (4 O), Ga at 1.76 Å (5 O)", "Bader_charge_e": -0.49}]}, "search": "22 relaxations at neighbouring places, 14 NEBs and 17 saddles", "ionising": "It can give electrons to the conduction band, as it becomes a hydroxyl. In r²SCAN the lowest such way found has its top 1.06 eV over the start. That is only an upper bound, and has no rate, since the band lies well over its true edge at this k-point.", "hops": [{"hop": "H moves among the metals", "saddles_on_the_way": 1, "H_moves_Å": [3.38], "film's_change": {"furthest_move": "O by 0.90 Å", "move_over_0.5_Å": "3 O and 2 Zn", "bonds_broken": "1 In–O and 1 Zn–O", "bonds_made": "1 In–O and 3 Zn–O"}, "saddle": {"its_unstable_mode_moves_most": "H", "hydrogen": [{"nearest_O_Å": 2.359, "its_metals": "In at 1.79 Å (4 O)", "Bader_charge_e": -0.39}], "atoms_within_3.5_Å_of_the_moving_H_xyz": "H 0.00 0.00 0.00; In 0.47 0.28 1.71; O 0.95 -2.08 -0.59; O -1.50 1.17 1.51; Zn -1.50 1.88 -0.46; O 0.30 0.36 -2.51; In -1.06 -2.40 -0.68; O 2.33 1.06 1.12; Zn 1.16 -1.30 -2.45; Ga 1.15 1.93 -2.05; O -2.74 -1.64 0.13; O -2.74 0.88 -1.59; In 3.29 -0.25 -0.14; O 0.06 -1.33 3.11; O 2.63 -1.57 1.58; O -1.02 -1.92 -2.68", "imaginary_wavenumber_cm⁻¹": 170}, "end": {"hydrogen_is": "H on metal", "hydrogen": [{"nearest_O_Å": 2.494, "its_metals": "In at 1.76 Å (4 O), In at 2.43 Å (5 O)", "Bader_charge_e": -0.41}]}, "end_over_the_start_eV": {"r²SCAN": -0.34, "HSE06": -0.34, "DD-PBE0": -0.35, "HISS": -0.4, "HSE06, relaxed": -0.33}, "barrier_eV": {"r²SCAN": 0.45, "HSE06": 0.44, "DD-PBE0": 0.44, "HISS": 0.45, "HSE06, relaxed": 0.44}, "barrier's_range_across_methods": {"eV": 0.02, "percent_of_their_mean": 4}, "zero-point_change_eV": -0.04, "rates": {"100 °C": {"prefactor_THz": 10.0, "log10_of_the_rate_per_second": {"r²SCAN": 6.9, "HSE06": 7.1, "DD-PBE0": 7.1, "HISS": 6.9, "HSE06, relaxed": 7.0}, "range_in_decades": 0.2, "H's_rate_over_D's": 1.4}, "250 °C": {"prefactor_THz": 8.7, "log10_of_the_rate_per_second": {"r²SCAN": 8.6, "HSE06": 8.7, "DD-PBE0": 8.7, "HISS": 8.6, "HSE06, relaxed": 8.7}, "range_in_decades": 0.2, "H's_rate_over_D's": 1.3}, "400 °C": {"prefactor_THz": 8.0, "log10_of_the_rate_per_second": {"r²SCAN": 9.5, "HSE06": 9.6, "DD-PBE0": 9.6, "HISS": 9.5, "HSE06, relaxed": 9.6}, "range_in_decades": 0.1, "H's_rate_over_D's": 1.2}}}, {"hop": "H moves among the metals", "saddles_on_the_way": 1, "H_moves_Å": [2.15], "film's_change": {"furthest_move": "O by 1.68 Å", "move_over_0.5_Å": "5 O and 1 Zn", "bonds_broken": "4 Zn–O", "bonds_made": "1 In–O and 4 Zn–O"}, "saddle": {"its_unstable_mode_moves_most": "H", "hydrogen": [{"nearest_O_Å": 2.478, "its_metals": "Zn at 1.65 Å (3 O), Ga at 2.16 Å (5 O), In at 2.18 Å (6 O)", "Bader_charge_e": -0.47}], "atoms_within_3.5_Å_of_the_moving_H_xyz": "H 0.00 0.00 0.00; Zn -1.49 0.63 -0.32; Ga 0.91 0.81 -1.79; In 0.38 -1.05 1.87; O 2.11 -0.06 1.30; O -1.60 -1.47 1.26; O 1.25 2.24 -0.50; O 0.17 -0.73 -2.55; O -0.91 1.83 -1.88; O -1.44 2.33 0.72; O 0.63 -2.78 -0.04; Ga 2.31 1.71 0.95; O 2.65 -0.10 -1.65; O -2.87 -0.27 -1.37; Zn 0.85 -2.45 -2.14; In 3.08 -1.35 0.04; Ga -0.34 3.37 -0.76", "imaginary_wavenumber_cm⁻¹": 86}, "end": {"hydrogen_is": "H on metal", "hydrogen": [{"nearest_O_Å": 2.341, "its_metals": "Zn at 1.75 Å (4 O), Zn at 1.81 Å (3 O), In at 2.19 Å (5 O)", "Bader_charge_e": -0.47}]}, "end_over_the_start_eV": {"r²SCAN": 0.28, "HSE06": 0.38, "DD-PBE0": 0.38, "HISS": 0.45, "HSE06, relaxed": 0.38}, "barrier_eV": {"r²SCAN": 0.6, "HSE06": 0.73, "DD-PBE0": 0.74, "HISS": 0.91, "HSE06, relaxed": 0.74}, "barrier's_range_across_methods": {"eV": 0.31, "percent_of_their_mean": 41}, "zero-point_change_eV": -0.06, "rates": {"100 °C": {"prefactor_THz": 11.0, "log10_of_the_rate_per_second": {"r²SCAN": 5.0, "HSE06": 3.2, "DD-PBE0": 3.0, "HISS": 0.8, "HSE06, relaxed": 3.0}, "range_in_decades": 4.2, "H's_rate_over_D's": 1.2}, "250 °C": {"prefactor_THz": 8.4, "log10_of_the_rate_per_second": {"r²SCAN": 7.2, "HSE06": 5.9, "DD-PBE0": 5.8, "HISS": 4.2, "HSE06, relaxed": 5.8}, "range_in_decades": 3.0, "H's_rate_over_D's": 1.1}, "400 °C": {"prefactor_THz": 7.4, "log10_of_the_rate_per_second": {"r²SCAN": 8.4, "HSE06": 7.4, "DD-PBE0": 7.3, "HISS": 6.1, "HSE06, relaxed": 7.3}, "range_in_decades": 2.3, "H's_rate_over_D's": 1.1}}}]}], "note_on_the_runs": "A run of rough relaxations has up to four, with the time of all and the steps of the longest.", "run_times": ["rough r²SCAN relaxations of a search, in our DFT code, 13 runs (169 atoms): 145 to 722 s each on 8 vCPUs (AMD EPYC, Intel Xeon).", "rough r²SCAN bands, with their saddles and descents, in our DFT code, 56 runs (169 atoms): 96 to 2,304 s each on 8 vCPUs (AMD EPYC, Intel Xeon).", "r²SCAN saddle search and single point, in our DFT code, 6 runs (169 atoms): 237 to 907 s each on 8 vCPUs (AMD EPYC).", "single points in HSE06, DD-PBE0, HISS, with the search for lower states, in our DFT code, 10 runs (169 atoms): 39 to 83 s each on one H200.", "HSE06 saddle search and single point, in our DFT code, 5 runs (169 atoms): 28 to 41 s each on one H200.", "r²SCAN relaxation and single point, in our DFT code, 5 runs (169 atoms): 186 to 301 s each on 8 vCPUs (AMD EPYC).", "HSE06 relaxation and single point, in our DFT code, 4 runs (169 atoms): 21 to 26 s each on one H200.", "the whole cell's rough r²SCAN force constants, by finite differences, in our DFT code, 7 runs (169 atoms): 175 to 250 s each on one H200.", "HSE06 relaxation and single point, in our DFT code (169 atoms): 33 s on one H100.", "the whole cell's rough r²SCAN force constants, by finite differences, in our DFT code (169 atoms): 216 s on one H100.", "single points in r²SCAN, HSE06, DD-PBE0, HISS, with the search for lower states, in our DFT code, 2 runs (169 atoms): 43 to 49 s each on one H100."]}